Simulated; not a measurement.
{"formula": "NbCoRu2", "space_group": "Amm2", "property": "Bader charges", "method": {"name": "r²SCAN, with Bader's analysis of the density", "program": "our DFT code", "known_error": "In our tests on over 100 crystals, our DFT code's and VASP's mean charges of an element differed by 0.01 e in the median, and by about 0.3 e at most, in perchlorates, where our DFT code's match a calculation with all the electrons."}, "notes": ["A Bader charge is not an oxidation state: in a salt it's usually smaller, and in an alloy it also counts how the atoms share the space.", "Our own script averages the atoms' charges, and gives any maximum of the density on a bond between two like atoms of a non-metal or metalloid to those atoms.", "Electrons between the atoms, as in an electride, count as an atom's unless the density has a maximum there.", "The remaining notes are on the crystal's structure and ground state.", "r²SCAN puts the magnetic metals Cr, Fe and Co too low in energy beside many of their compounds, so one that has been made can seem unstable, most of all where that element is among its competing phases.", "r²SCAN can give a metal moments that are too large, or that the real one lacks, and can choose the wrong order."], "values": {"mean_charges_e": {"Nb": 1.26, "Co": -0.17, "Ru": -0.54}, "mean_basin_volumes_Å3": {"Nb": 12.4, "Co": 12.1, "Ru": 15.6}}, "structure": {"cell": {"a": 4.328, "b": 5.493, "c": 9.363}, "sites": [["Nb", "2a", 0, 0, 0], ["Nb", "2b", 0.5, 0, 0.3272], ["Co", "4d", 0, 0.241, 0.7536], ["Ru", "2a", 0, 0, 0.5019], ["Ru", "2b", 0.5, 0, 0.8256], ["Ru", "4e", 0.5, 0.2453, 0.5845]], "relaxed_in": "r²SCAN", "starting_structure": "a calculated one, made by putting other elements into a structure from the Materials Project or the Crystallography Open Database and relaxing it with the learned potential PET-OMat"}, "ground_state": {"method": "r²SCAN", "program": "our DFT code", "energy_above_hull_meV_per_atom": 112, "magnetic_order": "antiferromagnetic"}, "run_times": {"this_property": ["Our DFT code, r²SCAN single point with Bader charges (16 atoms, 392 k-points, spin-polarised): 2.1 min on 16 vCPUs (AMD EPYC)."]}}